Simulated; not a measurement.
{"formula": "Ca5SnTe6", "space_group": "C2/m", "property": "large polarons", "method": {"name": "r²SCAN+rVV10, by Fröhlich's model and Feynman's solution of it, from the band masses, the Born charges and the vibrations at Γ, with the response to a field in r²SCAN", "program": "our DFT code", "known_error": "In our tests on six simple semiconductors and halides, the electrons' coupling lay within 20% of the value that follows from measurements in five (listed by Devreese, arXiv:cond-mat/0004497) and was half of it in CuCl (whose measured phonon we took from memory), and holes, edges of d or f bands and compounds of Pb, Bi or Po weren't tested."}, "notes": ["Spin–orbit coupling is left out. Where an edge is made of the levels of Sn or Te, other than s levels, it can change that carrier's mass severalfold, and the other values change with the mass.", "Masses are in electron masses, at the polar phonons' energy from each band edge, and α is the Fröhlich coupling. The model leaves out short-range forces, which can trap a carrier whatever its α.", "Here k is in the reciprocal vectors of the cell that is given.", "The remaining notes are on the crystal's structure and ground state.", "The gap in r²SCAN+rVV10 is typically 20 to 30% too narrow, by our tests."], "caution": "Some of these results are doubtful; see the notes after them.", "values": {"electron_frohlich_coupling": null, "electron_polaron_binding_meV": null, "electron_polaron_mass_m_e": null, "hole_frohlich_coupling": 2.18, "hole_polaron_binding_meV": 49, "hole_polaron_mass_m_e": 1.8, "mean_longitudinal_polar_phonon_meV": 22}, "structure": {"cell": {"a": 7.788, "b": 13.488, "c": 7.787, "beta": 109.47}, "sites": [["Ca", "2a", 0, 0, 0], ["Ca", "4g", 0, 0.3348, 0], ["Ca", "4h", 0, 0.1671, 0.5], ["Sn", "2d", 0, 0.5, 0.5], ["Te", "4i", 0.2492, 0, 0.7496], ["Te", "8j", 0.2495, 0.1669, 0.2494]], "relaxed_in": "r²SCAN+rVV10", "starting_structure": "a calculated one from the Alexandria database"}, "ground_state": {"method": "r²SCAN+rVV10", "program": "our DFT code", "energy_above_hull_meV_per_atom": 19, "magnetic_order": "none"}, "repeats": [{"of": "large polarons", "report": ["Where the record gives no value, any figure that this repeat has for it isn't a value either.", "Large polarons: repeated with the electronic permittivity and Born charges from finite fields in VASP with r²SCAN+rVV10, and the bands from VASP, at its own edges.", "ε∞ is 7.26 and ε₀ is 16.5, and 1/ε∞ − 1/ε₀, as a mean over directions, is 0.0770. The longitudinal polar modes that screen most lie between 12 and 27 meV.", "Electrons, at the zone-boundary point k = (0, 1, 0): the conductivity mass is 0.38, and α uses ⟨√m⟩² = 0.43. With a mean phonon of 22 meV, α is 1.28 and the length √(ħ/2mω) is 20.1 Å. The polaron is bound by 28.5 meV, and its mass is 0.50. With the band's anisotropy, the coupling is taken to add to the mass as α = 1.46 would in a round band. By direction and band, the masses run from about 0.28 to 1.4 or more, so one mass stands for them only roughly. None of these numbers for the electrons counts as a value, since in r²SCAN+rVV10 they would be shared with another valley at the zone-boundary point k = (0.5, 0.5, −0.5), within 0.05 eV of this one, which the model leaves out.", "Holes, at a point near k = (0.22, 0, 0.24): the conductivity mass is 1.1, and α uses ⟨√m⟩² = 1.2. With a mean phonon of 22 meV, α is 2.13 and the length √(ħ/2mω) is 12.0 Å. The polaron is bound by 48.2 meV, and its mass is 1.8."]}], "notes_on_the_results": {"notes": ["ε∞ is 7.24 and ε₀ is 16.8, and 1/ε∞ − 1/ε₀, as a mean over directions, is 0.0785. The longitudinal polar modes that screen most lie between 12 and 27 meV.", "Electrons, at the zone-boundary point k = (0, 1, 0): the conductivity mass is 0.38, and α uses ⟨√m⟩² = 0.43. Summed over the polar modes, α is 1.30, and with a mean phonon of 22 meV the length √(ħ/2mω) is 20.1 Å. The polaron is bound by 29.0 meV, and its mass is 0.51. With the band's anisotropy, the coupling is taken to add to the polaron's mass as α = 1.49 would in a round band. By direction and band, the masses run from about 0.28 to 1.4 or more, so one mass stands for them only roughly. None of these numbers for the electrons counts as a value, since in r²SCAN+rVV10 another valley at a point near k = (0.5, 0.5, −0.5), or a flat stretch of the band, lies within 0.05 eV of their edge, and the model leaves that out.", "Holes, at a point near k = (0.22, 0, 0.24): the conductivity mass is 1.2, and α uses ⟨√m⟩² = 1.2. Summed over the polar modes, α is 2.18, and with a mean phonon of 22 meV the length √(ħ/2mω) is 12.0 Å. The polaron is bound by 49.3 meV, and its mass is 1.8."]}, "run_times": {"this_property": ["Our DFT code, r²SCAN+rVV10 finite-difference Γ-point phonons with their ground state (12 atoms, 36 k-points): 1.9 min on 16 vCPUs (AMD EPYC).", "Our DFT code, r²SCAN DFPT permittivity and Born charges with their ground state (12 atoms, 36 k-points, further k-points of its own for the field's response): 25 s on 16 vCPUs (AMD EPYC).", "Our DFT code, r²SCAN+rVV10 single point with band energies, 2 runs (12 atoms, 3×3×3 k-mesh): 15 s (bands at 105 k-points) and 21 s (bands at 197 k-points) on 16 vCPUs (AMD EPYC).", "Our DFT code, r²SCAN+rVV10 single point with band energies, 3 runs (12 atoms, 3×3×3 k-mesh): from 10 s (bands at 1 k-point) to 23 s (bands at 22 k-points) on 4 vCPUs, summing to 53 s.", "Together these used 51 vCPU-minutes."]}}